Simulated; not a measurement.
{"formula": "Na2DyBiSe4", "space_group": "P2/m", "property": "electric field gradients and quadrupole couplings", "method": {"name": "r²SCAN+rVV10", "program": "our DFT code", "known_error": "In our tests on 74 crystals, 83 quadrupole couplings of various elements lay typically 10% from the measured ones, and within 25% four times in five, though small ones can be far off."}, "notes": ["The gradients are for atoms at rest. Vzz is the tensor's principal value of largest size. A coupling is the size of eQVzz/h, for the isotope's tabulated quadrupole moment Q (Stone, IAEA, INDC(NDS)-0833, 2021, and for Bi arXiv:2503.19488). A site's number counts its element's sites in the structure's order. The gradients are calculated with harder PAW data than usual, which can change the gradients at elements other than Bi by about a tenth.", "Spin–orbit coupling is left out, which can move the gradients at and beside Bi. In our tests it moved some heavy elements' by next to nothing, and Bi's in Bi₂Se₃ by over half.", "Any hyperfine field from the 4f moments of Dy is left out.", "The remaining notes are on the crystal's structure and ground state.", "Dy is calculated as trivalent, with its 4f electrons held in the core, so their moment and levels are left out. Its PAW file is pslibrary's, regenerated with an added f projector that was set by agreement with VASP.", "Without spin–orbit coupling, the gap in r²SCAN+rVV10 of a compound of Pb, Bi or Po can be far wider than the real one, as it is in PbTe and Bi₂Te₃.", "With spin–orbit coupling a gap in r²SCAN+rVV10 is usually too narrow, so it needn't be nearer the real one than the gap without.", "The ground state's values with spin–orbit coupling are our DFT code's without it, plus the changes that VASP finds in r²SCAN, since our DFT code can't add it with our PAW files that hold 4f electrons in the core."], "caution": "The crystal's structure or ground state is in some doubt; see the notes after the results.", "structure": {"cell": {"a": 7.207, "b": 4.139, "c": 7.302, "beta": 109.07}, "sites": [["Na", "1a", 0, 0, 0], ["Na", "1e", 0.5, 0.5, 0], ["Dy", "1f", 0, 0.5, 0.5], ["Bi", "1g", 0.5, 0, 0.5], ["Se", "2m", 0.2389, 0, 0.7341], ["Se", "2n", 0.2468, 0.5, 0.2607]], "relaxed_in": "r²SCAN+rVV10", "starting_structure": "a calculated one from the Alexandria database"}, "values": {"sites": {"Na1": {"Vzz_1e21_V_per_m2": -0.097, "asymmetry": 0.44, "isotope": "23Na", "quadrupole_coupling_size_MHz": 0.244, "highest_NQR_line_MHz": 0.126}, "Na2": {"Vzz_1e21_V_per_m2": -0.066, "asymmetry": 0.58, "isotope": "23Na", "quadrupole_coupling_size_MHz": 0.165, "highest_NQR_line_MHz": 0.087}, "Dy": {"Vzz_1e21_V_per_m2": null}, "Bi": {"Vzz_1e21_V_per_m2": 4.07, "asymmetry": 0.19, "Vzz_axis": "at 41° to its shortest bond (to Se)", "isotope": "209Bi", "quadrupole_coupling_size_MHz": 41.6, "highest_NQR_line_MHz": 6.91}, "Se1": {"Vzz_1e21_V_per_m2": 12.4, "asymmetry": 0.05}, "Se2": {"Vzz_1e21_V_per_m2": -12.8, "asymmetry": 0.05}}}, "ground_state": {"method": "r²SCAN+rVV10", "program": "our DFT code", "energy_above_hull_meV_per_atom": 4, "magnetic_order_without_4f_moments": "none"}, "notes_on_the_results": {"notes": ["In 10²¹ V/m², Vzz comes out as +1.25 (asymmetry 0.75) at Dy. That isn't given as a value, since the 4f electrons are frozen as a round shell, which leaves out their own gradient.", "By Löwdin's projections, Bi's p orbital along the axis of Vzz holds 0.73 electrons, and the two across it 0.75 each on average. These counts move charge from anions to cations, so they compare only between sites with like neighbours, and to about 0.03 electron. In our tests an imbalance of under 0.2 electron followed the gradient poorly.", "The remaining notes are on the crystal's structure and ground state.", "The ground state's band edges weren't searched for again with spin–orbit coupling, so its gap with that may be too wide."]}, "run_times": {"this_property": ["Our DFT code, r²SCAN+rVV10 single point with electric field gradients (8 atoms, 200 k-points, 800 eV cutoff): 86 s on 4 vCPUs (Intel Xeon).", "Our DFT code, r²SCAN+rVV10 single point (8 atoms, 200 k-points): 49 s on 4 vCPUs (Intel Xeon).", "Together these used 9.0 vCPU-minutes."]}}